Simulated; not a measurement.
{"material": "amorphous Al₃₈La₃₁Hf₂₄Zr₇ oxide", "nominal_atomic_percent": {"Al": 14.31, "Hf": 9.04, "La": 11.68, "O": 62.34, "Zr": 2.64}, "how_its_cells_were_made": "The learned potential PET-MAD-S 1.6 cooled 6 melts of about 100 atoms (starting temperature 4200 to 4500 K) at 93 to 99 K/ps, with its pressure corrected to DFT's, to 45% of their starting temperature, and then to 300 K in a few ps. VASP, in r²SCAN+rVV10 without spin, then relaxed each glass's atoms and volume at 0 K. Springs kept the hot anions from pairing. So fast a quench leaves more disorder than a real glass has, and the composition may really crystallise or unmix.", "cells": 6, "density": {"method": "The volume that VASP's r²SCAN+rVV10 gave after the learned potential's quench.", "known_error": "It was 4% from the measured density (root mean square) in 45 oxide glasses and dense films.", "g_per_cm3": 6.13}, "thermal_conductivity": {"method": "Calculated by the harmonic theory of Allen and Feldman, in r²SCAN+rVV10 without spin, by our plane-wave PAW DFT code. That relaxed each cell's atoms again at its volume, to 0.003 eV/Å, and found its force constants by perturbation theory, at 500 eV and Γ. They were interpolated to 4×4×4 wavevectors, with the long-ranged forces of the Born charges. A mode's diffusivity sums its couplings to the others by the heat flux, and we gave that sum's delta function a Gaussian's standard deviation of 1.1 to 1.2 meV, which is four spacings of the lower half of the modes. The modes have Bose–Einstein statistics, and the structure is frozen at every temperature. Anharmonicity, the long free paths of sound waves, any electrons' heat and a film's interfaces are left out.", "known_error": "It usually reads low, and it failed its check on films. For about 55 bulk oxide glasses at room temperature, it gave a median 0.8 of the measured value, and 0.65 to 1.1 for eight in ten. About a quarter of those were measured as diffusivities, which we multiplied by our own heat capacities. For 19 oxide and nitride films the median was 0.8 too, but that range was 0.5 to 1.6, and it predicted the changes between one laboratory's films no better than assuming none. In–Zn and In–Ga–Zn oxides read 0.45 to 0.75, and no oxide of Hf or Zr could be checked. Other temperatures are nearly unchecked, and the cold values can be much lower still, as Si₃N₄'s was at 100 K.", "numerical_tests": "In tests on three to fourteen oxide cells each, other k-points, a higher cutoff or HSE06 moved the value at 300 K by under 2%. Twice the atoms moved Al₂O₃'s by 2%, and SiO₂'s by −1 ± 8%. VASP's force constants, with our own sum, agreed within 3% in two cells.", "at_300_k_w_per_m_k": 0.802, "its_standard_error_over_the_cells": 0.006, "by_cell_at_300_k_w_per_m_k": {"1": 0.82, "2": 0.814, "3": 0.784, "4": 0.801, "5": 0.787, "6": 0.803}, "thermal_diffusivity_at_300_k_mm2_per_s": 0.342, "by_temperature_w_per_m_k": {"100 K": 0.379, "150 K": 0.537, "200 K": 0.655, "250 K": 0.74, "300 K": 0.802, "400 K": 0.878, "500 K": 0.922, "600 K": 0.947}}, "minimum_thermal_conductivity": {"method": "Cahill and Pohl's formula, for comparison, with the speeds of sound from Voigt's averages of VASP's r²SCAN+rVV10 elastic constants. For those a learned potential proposed how the ions follow a strain.", "known_error": "For about 75 oxides and nitrides, the value at 300 K was a median 1.0 times the measured one, and 0.7 to 1.6 for eight in ten. Such cells' Young's moduli average about a fifth under the measured ones, so the speeds are probably a tenth low.", "longitudinal_and_transverse_speeds_km_per_s": [5.15, 2.75], "at_300_k_w_per_m_k": 0.95, "at_high_temperature_w_per_m_k": 1.1}, "thermodynamics": {"method": "Our harmonic sums over the same r²SCAN+rVV10 modes of our DFT code, at constant volume.", "known_error": "They weren't checked against measurements. They leave out anharmonicity, expansion, the glass transition and the configurational entropy.", "heat_capacity_j_per_g_k": {"100 K": 0.157, "150 K": 0.236, "200 K": 0.299, "250 K": 0.347, "300 K": 0.382, "400 K": 0.428, "500 K": 0.455, "600 K": 0.471}, "vibrational_entropy_at_300_k_j_per_k_and_mole_of_atoms": 19.5, "zero_point_energy_mev_per_atom": 70.6}, "vibrations": {"method": "Our sums over the same harmonic r²SCAN+rVV10 modes and Allen–Feldman diffusivities of our DFT code, with the cells pooled. A participation ratio is 1 where all atoms share a mode's energy equally.", "known_error": "They weren't checked against measurements. In four cells of various glasses, VASP's wavenumbers agreed within about 5 cm⁻¹ (root mean square). So small a cell describes the lowest band poorly, and overstates a localised mode's participation ratio.", "columns": ["per cent of the modes", "their mean diffusivity in mm²/s", "per cent of the conductivity at 300 K", "their mean participation ratio at Γ", "per cent of the infrared intensity at Γ, by the Born charges of every cell"], "by_wavenumber_per_cm": {"0 to 50": [1.7, 0.86, 5.6, 0.13, 0.2], "50 to 100": [7.8, 0.464, 14.1, 0.19, 1.0], "100 to 150": [9.3, 0.366, 13.0, 0.24, 2.6], "150 to 200": [8.4, 0.332, 10.3, 0.36, 5.8], "200 to 250": [7.6, 0.306, 8.3, 0.41, 6.9], "250 to 300": [7.8, 0.315, 8.4, 0.4, 9.7], "300 to 350": [7.6, 0.335, 8.2, 0.41, 9.3], "350 to 400": [7.2, 0.345, 7.5, 0.39, 8.9], "400 to 450": [6.8, 0.327, 6.3, 0.37, 8.6], "450 to 500": [6.1, 0.324, 5.2, 0.35, 9.2], "500 to 550": [5.5, 0.304, 4.0, 0.32, 7.2], "550 to 600": [4.7, 0.28, 2.9, 0.29, 5.4], "600 to 650": [3.8, 0.242, 1.8, 0.26, 4.8], "650 to 700": [4.2, 0.232, 1.7, 0.22, 5.4], "700 to 750": [3.8, 0.195, 1.2, 0.2, 5.0], "750 to 800": [3.1, 0.202, 0.9, 0.16, 4.1], "800 to 850": [2.5, 0.182, 0.6, 0.12, 3.3], "850 to 900": [1.6, 0.124, 0.2, 0.07, 1.9], "900 to 950": [0.5, 0.042, 0.0, 0.03, 0.7]}}, "dielectric_response": {"method": "Perturbation theory in r²SCAN+rVV10 by our DFT code, on a shifted 2×2×2 mesh, with the ions' part from the harmonic modes at Γ. One soft mode can dominate that part in a cell, so these are medians over every cell.", "known_error": "These weren't themselves checked against measurements. In 356 oxide cells both constants were a median 2% above those of a method in VASP, whose static constant erred by about 25% against measured oxides. That one was 1.6 to 1.8 times too high for five of nine films with much La or Zr, and only 0.4 to 0.6 of the four highest measured constants, those of Nb₂O₅, SrTa₂O₆, LaLuO₃ and a bismuth borate.", "electronic_dielectric_constant": 3.86, "static_dielectric_constant": 18.7, "mean_born_charges_e": {"Al": 2.83, "Hf": 4.73, "La": 4.12, "O": -2.31, "Zr": 4.81}}, "run_times": ["r²SCAN+rVV10 relaxation, perturbation theory with a field and Allen–Feldman sums in our DFT code, 6 runs (98 to 101 atoms): 545 to 720 s each on 16 vCPUs (AMD EPYC)."]}